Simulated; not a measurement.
{"formula": "Na2Si2O5", "space_group": "P2_1/c", "property": "effective masses", "method": {"name": "r²SCAN without spin–orbit coupling or phonons, as the bare bands' conductivity masses, averaged over each edge's carriers at 300 K", "program": "The DFT code and BoltzTraP2 26.3.1", "known_error": "We have no test on bands as narrow as its holes', whose masses depend strongly on the functional, and whose real carriers often hop as small polarons, while in our tests the electrons' masses of 12 semiconductors were 8% off HSE06's."}, "notes": ["A carrier's mass is the harmonic mean over directions.", "The distance to the next band is the least at one k-point, among the states within 0.1 eV of the edge.", "Coordinates of k are in the reciprocal axes of the conventional cell.", "The remaining notes are on the crystal's structure and ground state.", "A real form can lie above another if it is made at high pressure or temperature. DFT can also misrank two forms, as r²SCAN puts rutile above anatase, and hcp Co above bcc.", "The gap in r²SCAN is typically 20 to 30% too narrow, by our tests."], "caution": "The crystal's structure or ground state is in some doubt; see the notes after the results.", "values": {"electron_mass_mₑ": 0.51, "electron_masses_by_direction_mₑ": {"along b": 0.5, "across that direction": 0.52}, "electron_density_of_states_mass_mₑ": 0.51, "effective_density_of_conduction_states_at_300_K_per_cm3": 9.2e+18, "conduction_bottom_at": "Γ", "distance_to_the_next_conduction_band_eV": 1.01, "hole_mass_mₑ": 12, "hole_masses_by_direction_mₑ": {"at 2° from the normal to the bc plane": 9.2, "at 2° from c": 14, "along b": 15}, "hole_density_of_states_mass_mₑ": 15, "effective_density_of_valence_states_at_300_K_per_cm3": 1.5e+21, "valence_top_at": "near k = (0.4, 0, −0.57)", "distance_to_the_next_valence_band_eV": 0.0}, "structure": {"cell": {"a": 4.825, "b": 11.996, "c": 9.633, "beta": 119.45}, "sites": [["Na", "4e", 0.1114, 0.0039, 0.37], ["Na", "4e", 0.3884, 0.5366, 0.6198], ["Si", "4e", 0.1395, 0.1965, 0.9488], ["Si", "4e", 0.4834, 0.679, 0.1764], ["O", "4e", 0.1364, 0.0739, 0.886], ["O", "4e", 0.2127, 0.727, 0.5734], ["O", "4e", 0.2211, 0.2035, 0.3586], ["O", "4e", 0.3748, 0.5531, 0.1345], ["O", "4e", 0.3945, 0.2088, 0.1377]], "relaxed_in": "r²SCAN", "starting_structure": "a measured one from the Crystallography Open Database"}, "ground_state": {"method": "r²SCAN", "program": "dft", "energy_above_hull_meV_per_atom": 6, "magnetic_order": "none"}, "notes_on_the_results": {"notes": ["The remaining notes are on the crystal's structure and ground state.", "The crystal lies 6 meV per atom above another structure of this formula, a measured one (COD 9011085) in space group P2_1/c too but with its atoms arranged differently."]}, "run_times": {"this_property": ["r²SCAN single point with band energies, 6 runs (36 atoms, 24 k-points): from 8 s (bands at 21 k-points) to 33 s (bands at 320 k-points) on 16 vCPUs (AMD EPYC), summing to 2.4 min.", "r²SCAN single point with band energies (36 atoms, 24 k-points, bands at 1 k-point): 34 s on 4 vCPUs (Intel Xeon).", "BoltzTraP2, band interpolation and Boltzmann transport (36 atoms, 12 bands, 558 irreducible k-points): 19 s on 4 vCPUs (AMD EPYC).", "Together these used 42 vCPU-minutes."]}}